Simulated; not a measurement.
{"material": "amorphous Sb₂₅Te₃₈Se₃₇", "family": "selector and phase-change alloys", "design": {"base": "Sb", "second": "Te", "second_percent": 38, "third": "Se", "third_percent": 37, "fourth": null, "fourth_percent": 0}, "nominal_atomic_percent": {"Sb": 25.0, "Se": 37.0, "Te": 38.0}, "method": "One cell of this glass, which learned potentials quenched from the melt and DFT then relaxed. One cell's values scatter about the glass's. The melts were cooled under a load, which was chosen to bring six trial glasses near their measured densities. So fast a quench leaves more disorder than a real glass has, and the composition may really crystallise or unmix. VASP then calculated the cells in r²SCAN+rVV10 at one k-point, without spin. A cell counts as relaxed if no force is over 0.15 eV/Å. A learned potential proposes how the ions follow a strain or a field, and directions in which it slides are pinned. That can leave one cell's modulus a fifth too high. The moduli are Voigt's averages, an upper bound. Neighbours are counted within 0.4 Å of the sum of their covalent radii but not across four-membered rings, and their means are over the atoms. The mean bond length averages each kind of bond's median. The formation energy is from the elements' crystals and molecules, whose runs had their own cutoff and k-meshes, with no correction. The electrons' responses are plain r²SCAN's. The spectrum is of independent electrons on a finer mesh, with the empty bands raised by HSE06's shift. Tauc's line is fitted where α is 100,000 to 400,000 per cm. The index is at 1550 nm, from that spectrum alone. The index leaves out the defects' absorption, below the Tauc gap or under 0.25 eV in r²SCAN. A nearly gapless cell's index can be a fifth from the others'.", "check_against_measurements": {"summary": "Against measurements on chalcogenide films and glasses, this method's mean error, and its root-mean-square error in a change, were: density 3% low and 4% (32 cases, and 1 with no value); Young's modulus 14% low and 20% (32 cases); index 7% high and 11% (18 cases); dielectric constant κ 4% high and 24% (8 cases, and 2 with no value); Tauc gap 22% low and 29% (27 cases). Over amorphous materials of all sorts, they were 1% high and 2% for 50 bond lengths, and 1% high and 13% for 53 coordination numbers. Between like materials the Tauc gap did no better than predicting no change. There were too few cases to judge dielectric constant κ. No formation energy or thermal conductivity was compared.", "properties": {"density": {"bar": "met", "least_change_taken_as_resolved": "10%"}, "Young's modulus": {"bar": "missed, with an error in a change of 20%, against a bar of 13% and 44% for predicting no change", "least_change_taken_as_resolved": "22%"}, "refractive index": {"bar": "missed, with an error in a change of 11%, against a bar of 3.5% and 22% for predicting no change", "least_change_taken_as_resolved": "13%"}, "mean bond length": {"bar": "missed, with an error in a change of 2.7% among films, against a bar of 2% and 22% for predicting no change", "least_change_taken_as_resolved": "4%"}, "mean coordination number": {"bar": "missed, with an error in a change of 13% (15% among films), against a bar of 10% and 69% for predicting no change", "least_change_taken_as_resolved": "17%"}}, "failed": {"Tauc gap, between like materials": "an error in a change of 29%, against a bar of 9% and 24% for predicting no change"}}, "atoms_in_the_cell": {"Sb": 26, "Se": 38, "Te": 39}, "density_g_per_cm3": 5.459, "youngs_modulus_gpa": 19.542, "mean_coordination": 2.505, "mean_bond_length_angstrom": 2.723, "formation_energy_ev_per_atom": -0.051, "bulk_modulus_gpa": 16.943, "shear_modulus_gpa": 7.472, "failures": [], "structure_from_the_learned_potential": {"cubic_cell_side_angstrom": 14.867, "positions_angstrom": {"Sb": [[8.931, 2.627, 6.251], [9.623, 1.749, 13.889], [13.01, 6.126, 10.821], [3.135, 8.192, 1.469], [11.153, 8.604, 6.69], [3.515, 10.28, 9.948], [6.945, 9.99, 8.127], [13.551, 12.795, 4.412], [2.49, 2.882, 9.789], [13.611, 9.654, 9.515], [10.134, 10.929, 11.932], [14.698, 3.118, 12.705], [13.056, 9.707, 13.639], [14.282, 9.434, 2.563], [7.433, 13.877, 5.997], [1.339, 0.514, 0.59], [4.354, 13.52, 7.886], [10.769, 12.218, 8.197], [0.469, 6.79, 14.128], [8.514, 4.18, 1.539], [7.078, 8.414, 1.774], [0.73, 13.14, 9.063], [10.437, 0.818, 3.034], [5.979, 7.464, 11.851], [3.99, 1.938, 6.474], [7.54, 4.539, 10.801]], "Se": [[10.866, 3.029, 1.528], [13.96, 14.844, 2.791], [7.495, 12.518, 8.359], [13.275, 5.168, 13.598], [13.387, 13.933, 7.619], [0.939, 10.117, 0.601], [12.521, 11.4, 2.476], [5.373, 6.512, 1.429], [1.984, 3.362, 7.271], [6.093, 5.016, 12.924], [11.851, 12.389, 10.639], [1.969, 14.011, 6.959], [7.314, 2.48, 0.046], [11.533, 1.746, 6.009], [11.273, 8.552, 12.087], [3.54, 8.439, 13.165], [9.971, 14.211, 0.846], [0.922, 10.532, 8.32], [9.803, 9.764, 8.75], [14.361, 4.107, 9.978], [6.149, 10.243, 10.661], [1.498, 6.146, 1.616], [3.5, 12.905, 10.286], [0.607, 0.953, 10.249], [2.064, 5.167, 12.775], [11.298, 11.544, 14.186], [1.019, 11.587, 4.331], [5.449, 10.542, 1.875], [3.996, 1.979, 2.049], [12.711, 8.109, 0.833], [8.378, 0.654, 7.824], [12.669, 10.813, 6.916], [2.973, 12.74, 13.829], [14.264, 13.946, 14.347], [8.301, 7.007, 10.491], [13.079, 7.42, 8.164], [14.638, 2.562, 0.54], [4.562, 1.401, 9.121]], "Te": [[3.222, 3.61, 3.812], [12.951, 7.079, 4.485], [0.285, 1.483, 4.527], [3.11, 8.655, 4.3], [7.5, 9.12, 13.856], [9.751, 10.123, 4.018], [4.284, 13.973, 3.283], [6.051, 3.861, 6.768], [10.531, 7.138, 3.066], [13.648, 1.539, 8.448], [8.002, 12.659, 1.379], [9.498, 6.046, 14.446], [12.502, 1.03, 12.434], [8.177, 1.066, 11.446], [5.619, 5.078, 4.226], [8.775, 6.444, 7.359], [1.367, 6.606, 5.003], [4.256, 7.078, 7.757], [4.565, 5.57, 10.035], [5.572, 11.675, 4.342], [11.145, 1.395, 10.054], [8.847, 5.573, 4.663], [0.438, 7.815, 11.034], [9.889, 12.937, 4.933], [7.122, 13.447, 12.105], [14.044, 3.864, 3.746], [6.07, 13.857, 14.652], [4.92, 10.499, 13.741], [10.032, 4.289, 12.411], [3.265, 3.684, 14.709], [2.201, 12.245, 2.092], [10.171, 4.312, 8.606], [12.361, 4.222, 5.969], [0.708, 12.513, 12.713], [7.784, 1.436, 3.763], [3.156, 1.349, 13.275], [1.491, 7.092, 7.74], [4.17, 10.668, 7.2], [7.418, 9.077, 5.088]]}}, "structure_relaxed_by_dft": {"cubic_cell_side_angstrom": 15.022, "positions_angstrom": {"Sb": [[8.802, 2.798, 6.218], [9.606, 1.761, 14.181], [13.121, 6.217, 10.97], [3.198, 8.067, 1.344], [11.226, 8.833, 6.932], [3.457, 10.303, 9.844], [7.165, 10.205, 8.37], [14.03, 12.862, 4.432], [2.423, 2.827, 9.899], [13.894, 9.853, 9.606], [10.206, 10.962, 12.207], [14.795, 3.145, 12.649], [13.161, 9.874, 13.931], [14.679, 9.404, 2.61], [7.69, 14.014, 6.025], [1.268, 0.43, 0.451], [4.436, 13.585, 7.898], [10.918, 12.371, 8.651], [0.381, 6.862, 14.295], [8.448, 4.288, 1.599], [7.047, 8.404, 1.675], [0.767, 13.365, 9.16], [10.444, 0.963, 3.234], [5.89, 7.484, 11.832], [4.082, 1.865, 6.702], [7.641, 4.505, 10.942]], "Se": [[10.789, 3.049, 1.476], [14.228, 14.963, 2.875], [7.606, 12.749, 8.548], [13.398, 5.194, 13.682], [13.496, 14.073, 7.804], [1.255, 9.993, 0.64], [12.997, 11.456, 2.499], [5.585, 6.318, 1.304], [2.113, 3.407, 7.361], [5.985, 4.996, 12.893], [12.005, 12.489, 11.06], [2.019, 14.177, 7.017], [7.282, 2.636, 0.033], [11.721, 1.795, 6.43], [11.506, 8.65, 12.322], [3.536, 8.77, 13.046], [10.328, 14.195, 1.273], [0.973, 10.656, 8.265], [9.909, 9.956, 9.212], [14.412, 4.181, 10.041], [6.123, 10.304, 10.799], [1.484, 5.99, 1.493], [3.59, 12.955, 10.282], [0.638, 0.911, 10.362], [2.084, 5.315, 12.839], [11.25, 11.501, 14.556], [1.369, 11.694, 4.271], [5.308, 10.405, 1.553], [3.734, 1.726, 2.127], [12.976, 8.161, 0.915], [8.242, 0.783, 7.801], [12.74, 11.02, 7.169], [3.18, 12.982, 13.853], [14.438, 13.679, 14.542], [8.41, 6.988, 10.66], [13.168, 7.64, 8.33], [14.718, 2.442, 0.364], [4.551, 1.375, 9.259]], "Te": [[3.083, 3.65, 3.852], [12.726, 7.329, 4.699], [0.255, 1.567, 4.626], [3.244, 8.478, 4.176], [7.605, 9.059, 13.969], [10.109, 10.789, 4.046], [4.376, 14.414, 3.055], [6.096, 3.958, 6.722], [10.432, 7.531, 3.185], [13.581, 1.542, 8.516], [8.23, 12.776, 1.432], [9.646, 6.085, 14.692], [12.608, 1.163, 12.668], [8.262, 1.095, 11.556], [5.524, 4.962, 4.042], [8.645, 6.727, 7.689], [1.41, 6.452, 4.87], [4.303, 7.241, 7.75], [4.652, 5.638, 9.994], [5.577, 11.241, 4.217], [11.14, 1.332, 10.308], [8.602, 6.149, 4.842], [0.404, 7.866, 11.127], [10.398, 13.397, 5.294], [7.411, 13.534, 12.165], [14.023, 3.822, 3.801], [6.439, 14.003, 14.717], [5.168, 10.593, 13.744], [10.101, 4.266, 12.674], [3.151, 3.783, 14.603], [2.482, 12.521, 2.086], [10.033, 4.442, 8.524], [12.205, 4.311, 5.947], [0.908, 12.491, 12.894], [7.714, 1.297, 3.775], [3.138, 1.31, 13.353], [1.551, 7.144, 7.537], [4.354, 10.788, 7.193], [7.73, 9.929, 5.242]]}}, "run_times": ["melt and quench on a learned NEP in LAMMPS, and an anneal on PET-MAD-S 1.6, 6 runs (97 to 103 atoms): 836 to 1,167 s each on 4 vCPUs (AMD EPYC).", "r²SCAN+rVV10 relaxation in VASP, 6 runs (97 to 103 atoms): 631 to 2,910 s each on 16 vCPUs (AMD EPYC, Intel Xeon).", "r²SCAN response to a field in VASP, with no result, 3 runs: 88 to 130 s each on 16 vCPUs (AMD EPYC, Intel Xeon).", "r²SCAN+rVV10 elastic constants in VASP, 6 runs (97 to 103 atoms): 900 to 5,062 s each on 16 vCPUs (AMD EPYC, Intel Xeon).", "HSE06 levels in VASP, 4 runs (97 to 103 atoms): 210 to 267 s each on 16 vCPUs (AMD EPYC).", "r²SCAN optical spectrum in VASP, 4 runs (97 to 103 atoms): 324 to 803 s each on 16 vCPUs (AMD EPYC, Intel Xeon).", "r²SCAN response to a field in VASP (103 atoms): 2,885 s on 16 vCPUs (Intel Xeon).", "r²SCAN+rVV10 force constants in VASP (103 atoms): 1,501 s on 16 vCPUs (AMD EPYC)."]}